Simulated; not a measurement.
{"formula": "CoCO3", "space_group": "R-3c", "property": "relaxed structure and ground state", "method": {"name": "r²SCAN+D3", "program": "dft", "in_general": "The crystal is relaxed with density functional theory in a plane-wave PAW code, using r²SCAN+D3, with spin. That is r²SCAN, a meta-GGA functional, with the D3(BJ) correction for dispersion forces. DFT starts from a learned potential's guess (PET-MAD or PET-OMat) where that lies near the starting structure, and from the starting structure too where the guess goes far. A few collinear magnetic orders are tried wherever a moment survives, and the relaxation keeps the starting symmetry unless such an order lowers it. All this is at 0 K, for perfectly ordered crystals, without zero-point energy, spin–orbit coupling or a Hubbard U. D3 adds an attraction between pairs of atoms, whose strength goes by their elements and their numbers of neighbours. It is used with Becke–Johnson damping and without its three-body term. D4 has one, but its pair terms differ too, since they depend on charges and have other fitted numbers. In the binding between layers, chains or molecules, that difference outweighed the triples in about half of 38 crystals that we compared. For some elements the pairs' strength can change abruptly with the number of neighbours, which put steps of up to 75 meV per atom in the energies of their measured crystals as we scaled the cells. Such steps turned up with Cr, Mn, Fe, Co, Ni, Ge, Mo, Tc, Ru, Pd, In, Sn, W, Re, Tl and Pb, though seldom with some of them."}, "notes": ["The dispersion term of r²SCAN+D3 can change abruptly with an atom's number of neighbours. As we scaled measured crystals' cells, this put steps of up to 15 meV per atom in the energies of some with Co. We didn't check this crystal or its elements' references for such a step. One could make its cell and energy wrong."], "caution": "Some of these results are doubtful; see the notes after them.", "values": {"volume_Å3_per_atom": 9.17, "density_g_per_cm3": 4.31, "formation_energy_eV_per_atom": -1.402, "band_gap_eV": 1.53, "least_direct_gap_eV": 1.74, "magnetic_order": "antiferromagnetic", "net_spin_moment_μB_per_formula_unit": 0.0, "largest_atomic_spin_moment_μB": 2.58}, "structure": {"cell": {"a": 4.646, "c": 14.716}, "sites": [["Co", "6b", 0, 0, 0], ["C", "6a", 0, 0, 0.25], ["O", "18e", 0.2765, 0, 0.25]], "relaxed_in": "r²SCAN+D3", "starting_structure": "a measured one from the Crystallography Open Database", "before_relaxation": {"space_group": "R-3c", "cell": {"a": 4.662, "c": 14.963}, "sites": [["Co", "6b", 0, 0, 0], ["C", "6a", 0, 0, 0.25], ["O", "18e", 0.2766, 0, 0.25]]}}, "measured": ["Measured at an unlisted temperature: a = 4.662 Å and c = 14.963 Å (Pertlik, Acta Crystallographica C, 1986; COD 9007713). The relaxed volume is 2.3% smaller. In the measured cell, the relaxed fractional coordinates put every atom within 0.01 Å of its measured place."], "notes_on_the_results": {"notes": ["Relaxed CoCO₃: space group R-3c, 10 atoms in the primitive cell, 9.17 Å³ per atom, 4.31 g/cm³", "Neighbours: Co has 6 O at 2.09 Å [CoO₆ octahedron]. C has 3 O at 1.28 Å. O has 1 C at 1.28 Å and 2 Co at 2.09 Å. The shortest Co–Co distance is 3.63 Å.", "Formation energy: −1.402 eV per atom, from ferromagnetic fcc Co (space group Fm-3m; r²SCAN+D3 puts this form 24 meV per atom lower than hcp Co), graphite (space group P6_3/mmc) and O₂ molecules.", "D3's coefficients for Co aren't steady in this crystal. As its lengths go from 85% to 102%, their change moves D3's energy by 9.5 meV per atom, by the program s-dftd3. In our tests of HSE06+D3, crystals in which it moved by over 8 meV per atom typically came out 2% larger in volume than in r²SCAN+rVV10, and others 3% smaller. So this cell and its energy may be false.", "Magnetism: antiferromagnetic, with no net moment. Spins are opposed in all of the Co–Co pairs at 3.63 Å and in none at 4.65 Å. The spins form alternating (001) layers, 2.5 Å apart. The moments within atomic spheres, whose radii are about 0.4 of each atom's shortest bond and so grow with it, are Co ±2.58 μB.", "This is the lowest state found from seven collinear starts. On the structure relaxed from parallel spins, rougher runs with fewer k-points give the states these energies in meV per Co, by the share of Co–Co pairs that are opposed: this order (all at 3.63 Å and none at 4.65 Å), −10.5; 2/3 at 3.63 Å and 2/3 at 4.65 Å, −5.9; half at 3.63 Å and 2/3 at 4.65 Å, −5.8; 1/3 at 3.63 Å and 2/3 at 4.65 Å, −5.6; parallel, 0. With the full k-points, and relaxed only where that promised a gain, this state lies 10.4 meV per Co below parallel spins. Relaxing this order promised next to no gain, so its structure is the one to which the parallel start relaxed. The list leaves out further states, from −5.2 up.", "Band gap (r²SCAN+D3): 1.53 eV, indirect, from the zone-boundary point k = (0, 0.5, 1) to the zone-boundary point k = (0, 0, 1.5). The least direct gap is 1.74 eV, at the zone-boundary point k = (0, 0.5, 1). Here k is in the reciprocal axes of the conventional cell."], "on_the_method": {"caveats": ["D3's coefficients for Co aren't steady in this crystal. As its lengths go from 85% to 102%, their change moves D3's energy by 9.5 meV per atom, by the program s-dftd3. In our tests of HSE06+D3, crystals in which it moved by over 8 meV per atom typically came out 2% larger in volume than in r²SCAN+rVV10, and others 3% smaller. So this cell and its energy may be false.", "D3's coefficients change steeply with this crystal's size, which may have given it a false cell, energy, modulus or magnetic order."]}}, "run_times": {"this_calculation": ["r²SCAN+D3 single point, 12 runs: from 3 s (10 atoms, 108 k-points, light settings) to 22 s (10 atoms, 448 k-points, spin-polarised) on 4 vCPUs, summing to 2.6 min.", "r²SCAN+D3 relaxation (10 atoms, 108 k-points, spin-polarised, 5 steps): 44 s on 4 vCPUs (Intel Xeon).", "r²SCAN+D3 single point with band energies, 3 runs (10 atoms, 448 k-points, spin-polarised): from 6 s (bands at 19 k-points) to 11 s (bands at 139 k-points) on 16 vCPUs (AMD EPYC), summing to 25 s.", "s-dftd3, D3 dispersion energies at several volumes (10 atoms): 2 s on 4 vCPUs (AMD EPYC).", "Together these used 20 vCPU-minutes."]}}